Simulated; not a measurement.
{"formula": "Ba2InRuO6", "space_group": "Fm-3m", "property": "orbital make-up of the electronic states", "method": {"name": "r²SCAN, with Löwdin's projections of the states", "program": "our DFT code", "known_error": "In our tests on 61 crystals, our DFT code and VASP agreed within 0.05 eV on a centre and 1 point on a share nine times in ten, but another choice of orbitals often changes a share by 10 to 60% of itself, and typically moves a centre by 0.1 eV, or by 0.3 for an early metal's d and 0.7 for a metal's p."}, "notes": ["Our DFT code projects the states on free atoms' orbitals, made orthogonal by Löwdin's method, and our own script averages over energy, so counts and shares are approximate.", "A shell's centre is the mean energy of the middle 80% of its filled states, over all its element's atoms, and its marks are the means around their 10% and 90% points. Its count includes its share of the bonds, so a formally empty shell has one too.", "What a shell has below the lowest energy that is counted, as in the 2s bands of N, O and F, is left out, so its count can be short.", "Energies are from the valence-band top, and states are counted down to −12 eV, or −17 for Ba 5p and In 5s. A shell may have gaps between its marks, so its centre is a mean and needn't be a level. Weight in a distant band can pull a mark far out, and the centre too.", "The shares of the highest filled and the lowest empty state are means over any states that are degenerate with them. Those within 0.3 eV can differ, since a flatter band nearby can outweigh that state.", "The rest of the states lies in shells that aren't named, such as most elements' outer s, or in no orbital, as between the atoms. Most metals' empty p shells aren't projected on, so their neighbours' counts and shares take in part of that weight.", "The empty d shell of Ba is projected on for the shares, and not for the counts.", "The d shell of Ba is wide enough to take in part of the neighbours' states, so its weight in the filled states can be too high.", "These states are calculated without spin–orbit coupling, which would split Ba 5p and In 5p.", "The remaining notes are on the crystal's structure and ground state.", "r²SCAN can choose the wrong magnetic order, or give one to a crystal that really has none."], "caution": "The crystal's structure or ground state is in some doubt; see the notes after the results.", "values": {"filled_shells": {"Ba 5p": {"electrons_per_atom": 5.9, "centre_eV": -11.01, "lower_mark_eV": -11.3, "upper_mark_eV": -9.9}, "In 5s": {"electrons_per_atom": 0.5, "centre_eV": -6.44, "lower_mark_eV": -7.1, "upper_mark_eV": -4.0}, "In 5p": {"electrons_per_atom": 0.7, "centre_eV": -4.41, "lower_mark_eV": -8.5, "upper_mark_eV": -1.7}, "Ru 4d": {"electrons_per_atom": 5.6, "centre_eV": -4.16, "lower_mark_eV": -6.1, "upper_mark_eV": -0.3}, "O 2p": {"electrons_per_atom": 5.1, "centre_eV": -2.56, "lower_mark_eV": -5.5, "upper_mark_eV": -0.9}}, "shares_within_0.3_eV_of_the_valence_band_top_percent": {"O 2p": 57, "Ru 4d": 37, "Ba 5d": 3, "the rest": 3}, "shares_within_0.3_eV_of_the_conduction_band_bottom_percent": {"Ru 4d": 62, "O 2p": 30, "Ba 5d": 4, "In 5p": 1, "the rest": 3}, "shares_of_the_highest_filled_state_percent": {"O 2p": 59, "Ru 4d": 37, "Ba 5d": 2, "the rest": 2}, "shares_of_the_lowest_empty_state_percent": {"Ru 4d": 64, "O 2p": 26, "Ba 5d": 6, "the rest": 4}}, "structure": {"cell": {"a": 8.216}, "sites": [["Ba", "8c", 0.25, 0.25, 0.25], ["In", "4a", 0, 0, 0], ["Ru", "4b", 0.5, 0.5, 0.5], ["O", "24e", 0.2614, 0, 0]], "relaxed_in": "r²SCAN", "starting_structure": "a calculated one from the Alexandria database"}, "ground_state": {"method": "r²SCAN", "program": "our DFT code", "energy_above_hull_meV_per_atom": 0, "magnetic_order": "antiferromagnetic"}, "notes_on_the_results": {"notes": ["The highest energy at which Ba 5p holds most of the states is −10.75 eV, and the next band begins 3.40 eV above that.", "The remaining notes are on the crystal's structure and ground state.", "Without a U, the gap in r²SCAN of a compound with moments on an open d shell can be several times too narrow.", "The ground state leaves out spin–orbit coupling, which is strong on Ru, and can change or remove the moments, and with them the order and any gap."]}, "run_times": {"this_property": ["Our DFT code, r²SCAN single point with density of states, 2 runs (20 atoms, 75 k-points, 700-point k-mesh for the density of states, spin-polarised): 46 to 49 s each on 16 vCPUs (AMD EPYC).", "Of these, the runs added for the analysis of the shells (methods run: r²SCAN) used 13 vCPU-minutes.", "Of these, the runs added for the analysis of the band edges (methods run: r²SCAN) used 12 vCPU-minutes.", "A calculation may also rest on runs that weren't added for it."]}}